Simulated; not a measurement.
{"formula": "NiSb", "space_group": "P6_3/mmc", "property": "electron–phonon coupling and superconductivity", "method": {"name": "Harmonic phonons and their coupling to the electrons by linear response in PBEsol, with spin–orbit coupling, and then the isotropic Eliashberg equations, with an assumed μ* of 0.13, the conventional value (arXiv:cond-mat/9604124), which we take at the phonons' root mean square energy", "program": "dft", "known_error": "In our tests on 11 heavy superconductors it gave 0.4 to 3.4 times the measured transition temperatures, and typically 0.8 times."}, "notes": ["The mesh of phonons stands for a supercell 12 Å wide. The electrons' smearing of 0.4 eV, with which the phonons were calculated, can hide a weak charge-density wave. For the sums over the Fermi surface, the phonons and their coupling were interpolated onto a much denser mesh.", "A transition temperature of zero means that none was found down to 0.1 K.", "It's in PBEsol since we don't run r²SCAN's linear response with spin–orbit coupling."], "caution": "Some of these results are doubtful; see the notes after them.", "values": {"electron_phonon_coupling_lambda": 0.28, "lambda_by_the_element_that_moves": {"Ni": 0.12, "Sb": 0.16}, "three_lowest_branches_share_of_lambda_percent": 41, "most_strongly_coupled_share_of_the_zone_that_gives_half_of_lambda_percent": 38, "superconducting_temperature_K": 0.0, "superconducting_temperature_at_other_mu_star_K": {"0.10": 0, "0.16": 0}, "superconducting_temperature_anisotropic_K": 0.0, "sommerfeld_coefficient_with_phonon_enhancement_mJ_per_K2_per_mol_of_formula_units": 2.9, "states_of_both_spins_at_fermi_level_per_eV_per_atom": 0.48, "plasma_energy_eV": 6.2, "root_mean_square_fermi_speed_1e6_m_per_s": 0.72, "coupling_weighted_logarithmic_mean_phonon_energy_meV": 15, "coupling_weighted_root_mean_square_phonon_energy_meV": 17, "lambda_times_mean_square_phonon_energy_meV2": 84, "phonon_energy_below_which_half_of_lambda_lies_meV": 15, "highest_phonon_energy_meV": 34}, "structure": {"cell": {"a": 3.931, "c": 5.12}, "sites": [["Ni", "2a", 0, 0, 0], ["Sb", "2c", "1/3", "2/3", 0.25]], "relaxed_in": "r²SCAN", "starting_structure": "a measured one from the Crystallography Open Database"}, "ground_state": {"method": "r²SCAN", "program": "dft", "energy_above_hull_meV_per_atom": 0, "magnetic_order": "none"}, "notes_on_the_results": {"notes": ["The values aren't for the structure given, but for the one to which it relaxes again in PBEsol without spin–orbit coupling, where its volume is 1.7% smaller.", "With an eighth of the points on the mesh for the Fermi surface, λ comes out within 1%. The full mesh's density of states is within 3% of the converged one. The phonons' own mesh wasn't refined. The phonons were calculated directly at none of the wavevectors that would double the primitive cell, so an instability there could be missed."]}, "run_times": {"this_property": ["PBEsol single point (4 atoms, 180 k-points): 4 s on 4 vCPUs (AMD EPYC).", "PBEsol relaxation, 2 runs (4 atoms, 5 steps): 8 s (800 k-points) and 21 s (3,757 k-points) on 4 vCPUs (AMD EPYC).", "PBEsol+SOC DFPT electron–phonon coupling with its ground state, Boltzmann resistivity and Eliashberg equations (4 atoms, 9×9×9 k-mesh, 3×3×3 q-mesh, 22×22×22 fine k- and q-mesh): 15 min on 60 vCPUs (Intel Xeon).", "Together these used 15 vCPU-hours."]}}